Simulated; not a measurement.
{"material": "amorphous Si₆₃Al₃₇ oxide", "nominal_atomic_percent": {"Al": 13.14, "O": 64.48, "Si": 22.38}, "how_its_cells_were_made": "The learned potential PET-MAD-S 1.6 cooled 6 melts of about 101 atoms (starting temperature 4000 to 4500 K) at 88 to 99 K/ps, with its pressure corrected to DFT's, to 45% of their starting temperature, and then to 300 K in a few ps. VASP, in r²SCAN+rVV10 without spin, then relaxed each glass's atoms and volume at 0 K. Springs kept the hot anions from pairing. So fast a quench leaves more disorder than a real glass has, and the composition may really crystallise or unmix.", "cells": 6, "density": {"method": "The volume that VASP's r²SCAN+rVV10 gave after the learned potential's quench.", "known_error": "It was 4% from the measured density (root mean square) in 45 oxide glasses and dense films.", "g_per_cm3": 2.36}, "thermal_conductivity": {"method": "Calculated by the harmonic theory of Allen and Feldman, in r²SCAN+rVV10 without spin, by our plane-wave PAW DFT code. That relaxed each cell's atoms again at its volume, to 0.003 eV/Å, and found its force constants by perturbation theory, at 500 eV and Γ. They were interpolated to 4×4×4 wavevectors, with the long-ranged forces of the Born charges. A mode's diffusivity sums its couplings to the others by the heat flux, and we gave that sum's delta function a Gaussian's standard deviation of 1.4 to 1.6 meV, which is four spacings of the lower half of the modes. The modes have Bose–Einstein statistics, and the structure is frozen at every temperature. Anharmonicity, the long free paths of sound waves, any electrons' heat and a film's interfaces are left out.", "known_error": "It usually reads low, and it failed its check on films. For about 55 bulk oxide glasses at room temperature, it gave a median 0.8 of the measured value, and 0.65 to 1.1 for eight in ten. About a quarter of those were measured as diffusivities, which we multiplied by our own heat capacities. For 19 oxide and nitride films the median was 0.8 too, but that range was 0.5 to 1.6, and it predicted the changes between one laboratory's films no better than assuming none. In–Zn and In–Ga–Zn oxides read 0.45 to 0.75, and no oxide of Hf or Zr could be checked. Other temperatures are nearly unchecked, and the cold values can be much lower still, as Si₃N₄'s was at 100 K.", "numerical_tests": "In tests on three to fourteen oxide cells each, other k-points, a higher cutoff or HSE06 moved the value at 300 K by under 2%. Twice the atoms moved Al₂O₃'s by 2%, and SiO₂'s by −1 ± 8%. VASP's force constants, with our own sum, agreed within 3% in two cells.", "at_300_k_w_per_m_k": 0.933, "its_standard_error_over_the_cells": 0.01, "by_cell_at_300_k_w_per_m_k": {"1": 0.927, "2": 0.934, "3": 0.97, "4": 0.96, "5": 0.895, "6": 0.912}, "thermal_diffusivity_at_300_k_mm2_per_s": 0.524, "by_temperature_w_per_m_k": {"100 K": 0.448, "150 K": 0.634, "200 K": 0.766, "250 K": 0.862, "300 K": 0.933, "400 K": 1.03, "500 K": 1.09, "600 K": 1.13}}, "minimum_thermal_conductivity": {"method": "Cahill and Pohl's formula, for comparison, with the speeds of sound from Voigt's averages of VASP's r²SCAN+rVV10 elastic constants. For those a learned potential proposed how the ions follow a strain.", "known_error": "For about 75 oxides and nitrides, the value at 300 K was a median 1.0 times the measured one, and 0.7 to 1.6 for eight in ten. Such cells' Young's moduli average about a fifth under the measured ones, so the speeds are probably a tenth low.", "longitudinal_and_transverse_speeds_km_per_s": [6.3, 3.71], "at_300_k_w_per_m_k": 1.1, "at_high_temperature_w_per_m_k": 1.3}, "thermodynamics": {"method": "Our harmonic sums over the same r²SCAN+rVV10 modes of our DFT code, at constant volume.", "known_error": "They weren't checked against measurements. They leave out anharmonicity, expansion, the glass transition and the configurational entropy.", "heat_capacity_j_per_g_k": {"100 K": 0.263, "150 K": 0.42, "200 K": 0.553, "250 K": 0.664, "300 K": 0.756, "400 K": 0.894, "500 K": 0.985, "600 K": 1.05}, "vibrational_entropy_at_300_k_j_per_k_and_mole_of_atoms": 14.3, "zero_point_energy_mev_per_atom": 99.8}, "vibrations": {"method": "Our sums over the same harmonic r²SCAN+rVV10 modes and Allen–Feldman diffusivities of our DFT code, with the cells pooled. A participation ratio is 1 where all atoms share a mode's energy equally.", "known_error": "They weren't checked against measurements. In four cells of various glasses, VASP's wavenumbers agreed within about 5 cm⁻¹ (root mean square). So small a cell describes the lowest band poorly, and overstates a localised mode's participation ratio.", "columns": ["per cent of the modes", "their mean diffusivity in mm²/s", "per cent of the conductivity at 300 K", "their mean participation ratio at Γ", "per cent of the infrared intensity at Γ, by the Born charges of every cell"], "by_wavenumber_per_cm": {"0 to 100": [5.5, 0.928, 15.8, 0.45, 0.1], "100 to 200": [11.8, 0.769, 27.1, 0.5, 0.7], "200 to 300": [12.7, 0.613, 21.7, 0.48, 2.0], "300 to 400": [13.6, 0.452, 15.3, 0.48, 5.7], "400 to 500": [11.1, 0.337, 8.1, 0.45, 9.3], "500 to 600": [7.3, 0.31, 4.1, 0.36, 6.3], "600 to 700": [6.5, 0.342, 3.3, 0.33, 7.3], "700 to 800": [7.6, 0.259, 2.3, 0.29, 8.1], "800 to 900": [5.6, 0.159, 0.9, 0.19, 8.4], "900 to 1000": [2.9, 0.061, 0.1, 0.08, 6.3], "1000 to 1100": [6.9, 0.16, 0.6, 0.14, 28.7], "1100 to 1200": [6.5, 0.259, 0.7, 0.18, 13.4], "1200 to 1300": [2.0, 0.217, 0.1, 0.08, 3.6]}}, "dielectric_response": {"method": "Perturbation theory in r²SCAN+rVV10 by our DFT code, on a shifted 2×2×2 mesh, with the ions' part from the harmonic modes at Γ. One soft mode can dominate that part in a cell, so these are medians over every cell.", "known_error": "These weren't themselves checked against measurements. In 356 oxide cells both constants were a median 2% above those of a method in VASP, whose static constant erred by about 25% against measured oxides. That one was 1.6 to 1.8 times too high for five of nine films with much La or Zr, and only 0.4 to 0.6 of the four highest measured constants, those of Nb₂O₅, SrTa₂O₆, LaLuO₃ and a bismuth borate.", "electronic_dielectric_constant": 2.25, "static_dielectric_constant": 4.68, "mean_born_charges_e": {"Al": 2.65, "O": -1.64, "Si": 3.16}}, "run_times": ["r²SCAN+rVV10 relaxation, perturbation theory with a field and Allen–Feldman sums in our DFT code, 6 runs (96 to 104 atoms): 363 to 500 s each on 16 vCPUs (AMD EPYC)."]}